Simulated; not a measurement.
{"formula": "ZrSnO4", "space_group": "I-4m2", "property": "effective masses", "method": {"name": "r²SCAN without spin–orbit coupling or phonons, as the bare bands' conductivity masses, averaged over each edge's carriers at 300 K", "program": "The DFT code and BoltzTraP2 26.3.1", "known_error": "We have no test on bands as narrow as its holes', whose masses depend strongly on the functional, and whose real carriers often hop as small polarons, while in our tests the electrons' masses of 12 semiconductors were 8% off HSE06's."}, "notes": ["A carrier's mass is the harmonic mean over directions.", "The distance to the next band is the least at one k-point, among the states within 0.1 eV of the edge.", "Coordinates of k are in the reciprocal axes of the conventional cell.", "The remaining notes are on the crystal's structure and ground state.", "The gap in r²SCAN is typically 20 to 30% too narrow, by our tests."], "caution": "The crystal's structure or ground state is in some doubt; see the notes after the results.", "values": {"electron_mass_mₑ": 0.51, "electron_masses_by_direction_mₑ": {"in the ab plane": 0.47, "along c": 0.6}, "electron_density_of_states_mass_mₑ": 0.5, "effective_density_of_conduction_states_at_300_K_per_cm3": 8.8e+18, "conduction_bottom_at": "Γ", "distance_to_the_next_conduction_band_eV": 0.88, "hole_mass_mₑ": 4.5, "hole_masses_by_direction_mₑ": {"in the ab plane": 4.3, "along c": 5.0}, "hole_density_of_states_mass_mₑ": 5.3, "effective_density_of_valence_states_at_300_K_per_cm3": 3.1e+20, "valence_top_at": "zone-boundary point k = (0.5, 0.5, 0.5)", "distance_to_the_next_valence_band_eV": 0.17}, "structure": {"cell": {"a": 3.969, "c": 10.718}, "sites": [["Zr", "2a", 0, 0, 0], ["Sn", "2c", 0, 0.5, 0.25], ["O", "4e", 0, 0, 0.2027], ["O", "4f", 0, 0.5, 0.0541]], "relaxed_in": "r²SCAN", "starting_structure": "a calculated one from the Alexandria database"}, "ground_state": {"method": "r²SCAN", "program": "dft", "energy_above_hull_meV_per_atom": 86, "magnetic_order": "none"}, "notes_on_the_results": {"notes": ["The remaining notes are on the crystal's structure and ground state.", "Another structure of this formula, one from Alexandria in space group Cmmm, lies 44 meV per atom below the crystal."]}, "run_times": {"this_property": ["r²SCAN single point with band energies, 5 runs (6 atoms, 128 k-points): from 4 s (bands at 87 k-points) to 12 s (bands at 290 k-points) on 4 vCPUs (AMD EPYC), summing to 39 s.", "BoltzTraP2, band interpolation and Boltzmann transport (6 atoms, 4 bands, 381 irreducible k-points): 10 s on 4 vCPUs (AMD EPYC).", "Together these used 3.3 vCPU-minutes."]}}